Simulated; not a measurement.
{"formula": "BiZr4N2S", "space_group": "P-6m2", "property": "orbital make-up of the electronic states", "method": {"name": "r²SCAN, with Löwdin's projections of the states", "program": "our DFT code", "known_error": "In our tests on 61 crystals, our DFT code and VASP agreed within 0.05 eV on a centre and 1 point on a share nine times in ten, but another choice of orbitals often changes a share by 10 to 60% of itself, and typically moves a centre by 0.1 eV, or by 0.3 for an early metal's d and 0.7 for a metal's p."}, "notes": ["Our DFT code projects the states on free atoms' orbitals, made orthogonal by Löwdin's method, and our own script averages over energy, so counts and shares are approximate.", "A shell's centre is the mean energy of the middle 80% of its filled states, over all its element's atoms, and its marks are the means around their 10% and 90% points. Its count includes its share of the bonds, so a formally empty shell has one too.", "What a shell has below the lowest energy that is counted, as in the 2s bands of N, O and F, is left out, so its count can be short.", "Energies are from the Fermi level, and states are counted down to −12 eV, or −17 for Bi 6s. A shell may have gaps between its marks, so its centre is a mean and needn't be a level. Weight in a distant band can pull a mark far out, and the centre too.", "Densities of states are of both spins, and are converged to about 5%, except beside narrow peaks and in dips. Those at the Fermi level are averaged over about 0.1 eV, so beside a steep edge they take in its tail.", "The rest of the states lies in shells that aren't named, such as most elements' outer s, or in no orbital, as between the atoms. Most metals' empty p shells aren't projected on, so their neighbours' counts and shares take in part of that weight.", "These states are calculated without spin–orbit coupling, which would split Bi 6p."], "structure": {"cell": {"a": 3.46, "c": 12.77}, "sites": [["Bi", "1a", 0, 0, 0], ["Zr", "2g", 0, 0, 0.3586], ["Zr", "2h", "1/3", "2/3", 0.1804], ["N", "2i", "2/3", "1/3", 0.2694], ["S", "1d", "1/3", "2/3", 0.5]], "relaxed_in": "r²SCAN", "starting_structure": "a calculated one from the Open Quantum Materials Database"}, "values": {"filled_shells": {"Bi 6s": {"electrons_per_atom": 1.6, "centre_eV": -11.66, "lower_mark_eV": -13.1, "upper_mark_eV": -8.3}, "Bi 6p": {"electrons_per_atom": 3.4, "centre_eV": -3.32, "lower_mark_eV": -5.5, "upper_mark_eV": -0.6}, "Zr 4d": {"electrons_per_atom": 2.8, "centre_eV": -3.14, "lower_mark_eV": -6.3, "upper_mark_eV": -0.3}, "N 2p": {"electrons_per_atom": 4.0, "centre_eV": -5.33, "lower_mark_eV": -6.4, "upper_mark_eV": -4.3}, "S 3p": {"electrons_per_atom": 4.6, "centre_eV": -5.44, "lower_mark_eV": -7.1, "upper_mark_eV": -3.8}}, "states_at_the_fermi_level_per_eV_per_atom": 0.44, "mean_states_per_eV_per_atom_in_ranges_from_the_fermi_level": {"−1.5 to 0 eV": 0.37, "−0.3 to 0 eV": 0.61, "0 to 0.3 eV": 0.28, "0 to 1.5 eV": 0.49}, "shares_at_the_fermi_level_percent": {"Zr 4d": 80, "Bi 6p": 10, "N 2p": 3, "S 3p": 2, "the rest": 4}, "states_at_the_fermi_level_per_eV_per_atom_of_its_element": {"Bi 6s": 0.007, "Bi 6p": 0.36, "Zr 4d": 0.71, "N 2p": 0.061, "S 3p": 0.059}}, "ground_state": {"method": "r²SCAN", "program": "our DFT code", "energy_above_hull_meV_per_atom": 118, "magnetic_order": "none"}, "notes_on_the_results": {"notes": ["Within 1.5 eV of the Fermi level the density of states, per eV and atom and averaged over about 0.1 eV, is highest (0.84) at the upper end of that range. Within 1.5 eV of the Fermi level it is lowest (0.25) at −1.35 eV."]}, "run_times": {"this_property": ["Our DFT code, r²SCAN single point with density of states (8 atoms, 432 k-points, 2,904-point k-mesh for the density of states): 83 s on 4 vCPUs (Intel Xeon)."]}}